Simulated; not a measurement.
{"formula": "MnPd7Sb2Te2", "space_group": "I4/mmm", "property": "Mössbauer parameters", "of": {"nucleus": "121Sb"}, "method": {"name": "r²SCAN", "program": "dft", "known_error": "In our tests its isomer shifts missed 16 measured ones by 0.5 mm/s on average, and its quadrupole couplings missed 83 measured ones of various elements, three of them Sb's, by 10% in the median."}, "notes": ["The parameters are for atoms at rest. Velocities are for the γ ray of 37.13 keV. The coupling is eQVzz, for the ground level's tabulated quadrupole moment Q of −543 mb (Stone, IAEA, INDC(NDS)-0833, 2021).", "The hyperfine field rests on the calculated magnetic order, leaves out its orbital and dipolar parts, and isn't given as a value. At Sb in Pd₂MnSb it was 15% too large (Phys. Rev. C 13, OSTI 7362589).", "The isomer shift is against InSb, from the density at the nucleus by a straight line that is fitted to the measured shifts of 16 sites. In our tests that line put InSb itself at +0.47 mm/s, and not at zero. How well it ranks similar crystals hasn't been tested.", "Spin–orbit coupling is left out, which can move the gradients at and beside Sb and Te. In our tests it moved some heavy elements' by next to nothing, and Bi's in Bi₂Se₃ by over half.", "The gradients are those of the magnetic state, whose order, uneven filling of the orbitals or slight distortion can give a site a gradient or an asymmetry that the structure's symmetry forbids.", "The remaining notes are on the crystal's structure and ground state.", "r²SCAN can give a metal moments that are too large, or that the real one lacks, and can choose the wrong order."], "caution": "The crystal's structure or ground state is in some doubt; see the notes after the results.", "values": {"sites": {"Sb": {"isomer_shift_mm_per_s": -0.4, "quadrupole_coupling_mm_per_s": 7.51, "Vzz_1e21_V_per_m2": -17.1, "asymmetry": 0, "Vzz_axis": "along c (towards a neighbouring Pd)", "contact_hyperfine_field_T": null}}}, "structure": {"cell": {"a": 3.956, "c": 30.863}, "sites": [["Mn", "2a", 0, 0, 0], ["Pd", "2b", 0, 0, 0.5], ["Pd", "4e", 0, 0, 0.2969], ["Pd", "8g", 0, 0.5, 0.0633], ["Sb", "4e", 0, 0, 0.3815], ["Te", "4e", 0, 0, 0.209]], "relaxed_in": "r²SCAN", "starting_structure": "a calculated one from the Alexandria database"}, "ground_state": {"method": "r²SCAN", "program": "dft", "energy_above_hull_meV_per_atom": 93, "magnetic_order": "ferromagnetic", "kind_of_order_is_decided_in_this_method": false}, "notes_on_the_results": {"notes": ["At Sb the calculation gives a contact hyperfine field of +3.9 T, counted as positive along the crystal's net spin moment.", "By Löwdin's projections, Sb's valence shell holds 1.68 s and 3.21 p electrons, of which the p orbital along the axis of Vzz holds 1.17 electrons, and the two across it 1.02 each on average. These counts move charge from anions to cations, so they compare only between sites with like neighbours, and to about 0.03 electron. In our tests an imbalance of under 0.2 electron followed the gradient poorly. In a few test crystals an s electron was worth about −19 mm/s of shift, and a p electron +1.", "The remaining notes are on the crystal's structure and ground state.", "The magnetic order is undecided, since the lowest states are too close to rank with confidence."]}, "run_times": {"this_property": ["r²SCAN single point with electric field gradients, 2 runs (12 atoms, spin-polarised): 42 s (400 k-points) and 96 s (1,024 k-points) on 16 vCPUs (Intel Xeon).", "r²SCAN single point (12 atoms, 400 k-points, spin-polarised): 45 s on 16 vCPUs (Intel Xeon).", "Together these used 49 vCPU-minutes."]}}